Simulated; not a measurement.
{"formula": "ZrSeS", "space_group": "P3m1", "property": "relaxed structure and ground state", "method": {"name": "vdW-DF-cx", "program": "VASP 6.6.1", "in_general": "The crystal is relaxed with density functional theory in VASP, a plane-wave PAW code, using vdW-DF-cx, a nonlocal van der Waals functional, with spin. DFT starts from a learned potential's guess (PET-MAD or PET-OMat) where that lies near the starting structure, and from the starting structure too where the guess goes far. A few collinear magnetic orders are tried wherever a moment survives, and the relaxation keeps the starting symmetry unless such an order lowers it. All this is at 0 K, for perfectly ordered crystals, without zero-point energy, spin–orbit coupling or a Hubbard U. VASP gives the energies, forces and stresses, and our own optimiser moves the atoms and the cell, with the stress corrected for the finite cutoff.", "caveats": ["Real crystals have S and Se mixed at random. This is an ordered model, with S on one side of each layer and Se on the other."]}, "values": {"volume_Å3_per_atom": 23.36, "density_g_per_cm3": 4.79, "formation_energy_eV_per_atom": -1.491, "band_gap_eV": 0.4, "least_direct_gap_eV": 1.19, "magnetic_order": "none"}, "structure": {"cell": {"a": 3.689, "c": 5.947}, "sites": [["Zr", "1a", 0, 0, 0], ["Se", "1b", "1/3", "2/3", 0.2768], ["S", "1c", "2/3", "1/3", 0.7634]], "relaxed_in": "vdW-DF-cx", "starting_structure": "a calculated one from the Materials Project", "before_relaxation": {"space_group": "P3m1", "cell": {"a": 3.75, "c": 6.235}, "sites": [["Zr", "1a", 0, 0, 0], ["Se", "1b", "1/3", "2/3", 0.2591], ["S", "1c", "2/3", "1/3", 0.7784]]}}, "notes_on_the_results": {"notes": ["Relaxed ZrSeS: space group P3m1, 3 atoms in the primitive cell, 23.36 Å³ per atom, 4.79 g/cm³", "Neighbours: Zr has 3 S at 2.55 Å and 3 Se at 2.69 Å [ZrS₃Se₃ octahedron, angles 87 to 93°]. Se has 3 Zr at 2.69 Å. S has 3 Zr at 2.55 Å. The shortest Zr–Zr distance is 3.69 Å.", "The strongest bonds, judged by their lengths, form layers, and the shortest contact between those is Se–S at 3.59 Å.", "Formation energy: −1.491 eV per atom, from hcp Zr (space group P6_3/mmc), trigonal Se (space group P3_121) and orthorhombic S₈ (space group Fddd).", "Magnetism: no moments survive from a start with parallel spins.", "Band gap (vdW-DF-cx): 0.40 eV, indirect, from Γ to L. The least direct gap is 1.19 eV, at Γ."]}, "run_times": {"this_calculation": ["VASP, vdW-DF-cx single point, 2 runs (3 atoms): 20 s (384 k-points) and 21 s (75 k-points, spin-polarised, light settings) on 16 vCPUs.", "The learned potential PET-OMat, finite-difference Hessian to precondition DFT's relaxation, 2 runs (3 atoms): 8 s each on 4 vCPUs (AMD EPYC).", "VASP, vdW-DF-cx relaxation, 2 runs (3 atoms): 55 s (320 k-points, 3 steps) and 72 s (144 k-points, 6 steps) on 16 vCPUs.", "VASP, vdW-DF-cx single point with band energies (3 atoms, 320 k-points, bands at 219 k-points): 34 s on 16 vCPUs (AMD EPYC).", "Together these used 55 vCPU-minutes."]}}